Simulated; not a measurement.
{"material": "amorphous SiO₂/largely crystalline HfO₂ with an oxide layer of 50% Mg and 50% Sr, at 10.9×10¹⁴ cations/cm²", "family": "thinner and thicker dipole layers between amorphous silica and largely crystalline hafnia", "design": {"dopant": "Mg", "codopant": "Sr", "share": 50, "cations": 12}, "added_cations_1e14_per_cm2": {"Mg": 5.44, "Sr": 5.44}, "method": "Learned potentials made this structure. NEP89 quenched the two films, and PET-MAD relaxed them, and then, with every mass set to 25 u, melted the middle of the stack at 5000 K, held it at 3200 K for 4.5 ps, cooled it to 1400 K in 9 ps and then to 100 K, and relaxed it. r²SCAN at 500 eV (PAW, Γ point, dipole correction) then relaxed it for up to 12 steps, towards 0.12 eV/Å. Atoms tagged 0 stayed where the potentials put them, and those tagged 2 moved as one body. The undoped stacks' and crystalline oxides' values were calculated beforehand in the DFT code, with the same PAW files. A threshold shift is the vacuum step of a blank, which is the same stack with a layer of HfO₂, less this stack's. The blank's layer has as many cations as this one. What HSE06 adds to the blank is taken from a blank with eight. No cell was tested for whether bonds still join the silica to the hafnia.", "check_against_measurements": "At this dose the method failed its check. With La, Al and Y, mean shifts from the blank were 0.37 V off, where predicting no shift gives 0.29, though the three came out in the measured order. From the stack with no layer, which wasn't the check's zero, they were 0.20 V off. The measured values were interpolated or scaled from other doses, and the other elements and quantities are unchecked at this one. Measured with Mg alone, in other stacks: −0.2 V (Ritzenthaler et al., ICICDT 2015) and −0.5 V (Sato et al., VLSI Symposium 2008), both at unknown doses. Measured with Sr alone, in other stacks: the most negative of five caps of unknown dose (Kirsch et al., Applied Physics Letters, 2008), whose shifts were 0.25 to 0.6 V in size (Sivasubramani et al., VLSI Symposium 2007).", "limits": "There is no silicon channel, gate metal or fixed charge, and the layer was put at the interface by hand. The potentials have no explicit long-range electrostatics. PET-MAD's energies favour large dipoles more than r²SCAN's do, so it probably exaggerates differences between layers. The slab's free faces can set its gap. The melt's height is fixed by an assumed volume for each oxide, which the added thickness mostly repeats.", "note": "This is one small glass. Its step scatters from glass to glass by 0.6 to 1.2 V, depending on the layer, so only the mean of many is a prediction. A state's shares are as the DFT code divides it among the atoms, and another division would give other shares.", "zero_of_the_shifts": "The blank only adds HfO₂ to HfO₂, which should shift nothing, yet its vacuum step lies 0.41 ± 0.05 V from that of the stack with no layer, for an unknown cause. So the zero of these shifts is unsure by about that much, and those from the blank were mostly more negative than the measured ones.", "threshold_shift_of_all_cells_V": {"mean": -1.234, "standard_error": 0.091, "cells": 128, "mean_from_the_stack_with_no_layer": -0.824}, "r2SCAN": {"vacuum_step_hafnia_less_silica_eV": -0.072, "slab_gap_eV": 3.945, "highest_filled_state_shares": {"Si": 0.02, "O": 0.95, "Hf": 0.02, "Mg": 0.01, "Sr": 0.01}, "lowest_empty_state_shares": {"Si": 0.23, "O": 0.7, "Hf": 0.0, "Mg": 0.01, "Sr": 0.06}, "threshold_shift_V": -1.653, "largest_force_left_eV_per_angstrom": 0.206, "dopants": {"Mg": {"effective_coordination_number": 4.62, "oxygen_bond_angstrom": 2.017, "share_of_its_oxygens_on_Si": 0.3, "share_of_its_oxygens_on_Hf": 0.74}, "Sr": {"effective_coordination_number": 4.62, "oxygen_bond_angstrom": 2.479, "share_of_its_oxygens_on_Si": 0.71, "share_of_its_oxygens_on_Hf": 0.38}}, "Si_O_Si_bridges": 40, "oxygens_on_one_Si": 16, "O_O_bonds": 0}, "structure_from_the_learned_potentials": {"cell_angstrom": [10.5, 10.5, 30.0], "elements": "Si Si O O O O Si Si O Si Si Si O O Si O O O O O Si Si Si O Si Si O O Si Si O Si O O O O O Si Si O O O O O O O O O O O Si O Si O O O Si O O O Si O O O O O O O O Si Si O O O O O O O O Hf Hf O Hf Hf O O Hf O O Hf Hf O O O Hf O O O O O O O Hf O O Hf Hf Hf Hf O O Hf Hf O O O Hf Hf O O O O O O Hf O O Hf Hf O O O O Hf O O Hf O O O Hf O Hf O O O Mg Mg Mg Mg O Sr O O Sr O O Sr Sr O O O Sr O O Mg Sr Mg", "tags": "010100010111011111010101011000001110111100011011101101011010000110011010122222112222222112211212121211111112222112212221112122121212211111221111111111111111111111111111", "positions_angstrom": [[0.085, 1.847, 6.457], [1.034, 8.139, 9.553], [5.733, 1.923, 9.12], [3.354, 4.061, 12.39], [9.48, 2.924, 5.826], [9.494, 8.159, 6.397], [8.336, 3.964, 6.453], [9.164, 7.572, 16.331], [6.788, 7.422, 6.168], [3.029, 2.761, 11.461], [6.947, 1.701, 10.138], [3.357, 0.178, 13.008], [6.843, 3.628, 5.878], [4.392, 6.601, 12.099], [4.712, 8.093, 11.556], [8.544, 4.416, 12.566], [10.0, 3.732, 14.463], [7.221, 3.804, 14.827], [8.656, 5.58, 6.349], [7.549, 7.138, 16.286], [0.212, 9.227, 6.748], [8.196, 4.313, 11.014], [4.4, 2.756, 8.725], [8.193, 1.939, 13.357], [8.275, 7.118, 6.829], [8.746, 7.184, 9.901], [1.169, 8.918, 10.916], [4.267, 8.167, 5.386], [3.259, 9.254, 6.136], [3.869, 7.798, 8.504], [1.657, 8.867, 6.025], [5.261, 3.991, 6.139], [9.636, 0.431, 14.879], [8.04, 5.849, 10.54], [2.077, 6.174, 13.234], [4.216, 2.88, 5.514], [6.245, 8.421, 11.978], [7.409, 9.442, 11.617], [6.091, 7.675, 16.718], [3.641, 3.22, 10.031], [1.594, 2.156, 5.908], [10.28, 0.24, 6.261], [2.362, 7.375, 8.932], [4.657, 8.068, 9.916], [1.464, 2.529, 11.402], [8.092, 7.309, 8.449], [8.452, 1.477, 9.5], [3.871, 1.504, 12.111], [7.012, 0.266, 15.239], [3.715, 9.208, 7.707], [8.221, 0.501, 14.169], [8.456, 8.597, 10.685], [5.203, 6.975, 6.065], [6.204, 9.09, 17.519], [8.313, 3.641, 8.034], [8.278, 9.932, 12.894], [8.51, 3.469, 13.961], [0.012, 2.103, 8.059], [10.351, 6.963, 9.776], [4.516, 6.73, 7.505], [3.172, 1.799, 6.185], [5.078, 5.465, 5.44], [3.427, 1.845, 7.796], [7.03, 3.194, 10.851], [9.56, 3.692, 10.25], [3.462, 0.288, 5.629], [4.916, 3.97, 7.752], [3.866, 9.272, 12.296], [6.781, 0.324, 10.977], [9.313, 2.744, 8.927], [3.545, 5.57, 13.05], [0.502, 9.185, 8.367], [5.362, 1.082, 19.508], [4.408, 4.266, 22.801], [1.932, 2.511, 24.559], [4.741, 6.016, 24.613], [9.99, 2.508, 24.614], [1.932, 6.013, 24.56], [5.236, 7.962, 15.362], [9.727, 6.049, 19.23], [3.298, 9.512, 23.086], [7.18, 9.514, 24.558], [5.886, 7.762, 24.188], [0.634, 4.258, 24.189], [4.408, 0.764, 22.802], [1.88, 7.763, 22.6], [0.633, 7.759, 24.187], [0.339, 4.238, 18.866], [3.779, 9.657, 17.12], [0.636, 0.759, 24.189], [8.549, 9.512, 23.086], [8.492, 7.676, 19.128], [8.366, 4.399, 19.056], [9.66, 0.76, 22.801], [4.129, 2.616, 18.769], [7.131, 7.759, 22.6], [0.718, 7.76, 18.7], [1.932, 9.511, 24.559], [3.153, 9.614, 20.899], [7.182, 6.014, 24.56], [3.024, 4.365, 18.778], [2.271, 6.9, 16.122], [6.981, 4.435, 20.501], [1.403, 9.872, 16.195], [3.064, 2.59, 20.858], [1.83, 7.786, 20.495], [1.762, 4.272, 20.42], [3.297, 6.015, 23.086], [5.883, 0.762, 24.188], [4.74, 9.512, 24.613], [7.178, 2.511, 24.558], [4.308, 9.802, 19.134], [0.123, 0.976, 16.553], [9.991, 6.01, 24.611], [1.88, 4.262, 22.603], [3.317, 7.88, 18.98], [8.547, 2.509, 23.087], [8.548, 6.01, 23.086], [4.738, 2.515, 24.614], [8.335, 9.532, 20.999], [0.208, 0.771, 18.677], [5.709, 3.805, 19.117], [9.658, 4.258, 22.802], [0.612, 6.085, 20.677], [3.298, 2.514, 23.086], [7.13, 0.761, 22.602], [4.42, 2.235, 16.844], [5.883, 4.263, 24.19], [9.506, 2.511, 19.145], [7.128, 4.263, 22.603], [8.012, 2.476, 20.828], [1.881, 0.764, 22.601], [9.659, 7.761, 22.799], [7.155, 7.739, 20.546], [9.25, 9.072, 17.063], [3.088, 5.991, 20.946], [7.055, 0.567, 20.471], [8.142, 0.689, 18.824], [4.409, 7.764, 22.799], [9.99, 9.509, 24.613], [1.576, 0.767, 20.432], [5.917, 6.184, 20.27], [2.082, 8.385, 17.308], [5.879, 9.262, 20.309], [0.633, 9.488, 20.608], [1.58, 2.149, 16.169], [4.079, 6.446, 15.761], [4.275, 5.95, 19.215], [7.707, 10.284, 17.125], [3.006, 0.843, 16.343], [4.303, 5.16, 14.412], [7.259, 4.668, 16.982], [9.668, 6.205, 17.158], [8.378, 5.968, 21.016], [1.2, 8.358, 13.921], [0.454, 2.474, 20.645], [1.787, 0.119, 13.148], [0.564, 4.566, 12.422], [5.042, 2.799, 14.505], [4.051, 0.423, 14.472], [2.878, 0.831, 18.852], [9.37, 2.508, 17.136], [0.165, 0.479, 11.52], [9.812, 7.543, 14.894], [5.294, 6.398, 17.387], [9.687, 9.384, 19.174], [0.852, 4.476, 16.426], [5.214, 9.864, 15.617]]}, "structure_after_r2SCAN": {"cell_angstrom": [10.5, 10.5, 30.0], "elements": "Si Si O O O O Si Si O Si Si Si O O Si O O O O O Si Si Si O Si Si O O Si Si O Si O O O O O Si Si O O O O O O O O O O O Si O Si O O O Si O O O Si O O O O O O O O Si Si O O O O O O O O Hf Hf O Hf Hf O O Hf O O Hf Hf O O O Hf O O O O O O O Hf O O Hf Hf Hf Hf O O Hf Hf O O O Hf Hf O O O O O O Hf O O Hf Hf O O O O Hf O O Hf O O O Hf O Hf O O O Mg Mg Mg Mg O Sr O O Sr O O Sr Sr O O O Sr O O Mg Sr Mg", "tags": "010100010111011111010101011000001110111100011011101101011010000110011010122222112222222112211212121211111112222112212221112122121212211111221111111111111111111111111111", "positions_angstrom": [[0.085, 1.847, 6.457], [1.059, 8.189, 9.572], [5.733, 1.923, 9.12], [3.955, 3.902, 12.404], [9.48, 2.924, 5.826], [9.494, 8.159, 6.397], [8.336, 3.964, 6.453], [10.012, 7.675, 16.166], [6.788, 7.422, 6.168], [3.241, 2.782, 11.47], [6.956, 1.704, 10.146], [3.807, 0.171, 12.87], [6.843, 3.628, 5.878], [4.551, 6.548, 12.055], [4.906, 8.018, 11.483], [8.655, 4.449, 12.525], [10.362, 3.834, 14.247], [7.646, 3.803, 14.853], [8.656, 5.58, 6.349], [8.459, 7.086, 16.405], [0.212, 9.227, 6.748], [8.239, 4.318, 10.998], [4.4, 2.756, 8.725], [8.542, 1.95, 13.316], [8.275, 7.118, 6.829], [8.779, 7.205, 9.892], [1.257, 8.963, 10.93], [4.267, 8.167, 5.386], [3.259, 9.254, 6.136], [3.869, 7.798, 8.504], [1.657, 8.867, 6.025], [5.261, 3.991, 6.139], [10.235, 0.54, 14.601], [8.085, 5.859, 10.526], [2.394, 5.828, 13.339], [4.216, 2.88, 5.514], [6.411, 8.401, 11.959], [7.555, 9.48, 11.634], [6.986, 7.641, 16.757], [3.618, 3.312, 9.976], [1.594, 2.156, 5.908], [10.28, 0.24, 6.261], [2.362, 7.375, 8.932], [4.763, 8.004, 9.857], [1.666, 2.719, 11.614], [8.092, 7.309, 8.449], [8.424, 1.489, 9.452], [4.034, 1.386, 11.764], [7.672, 0.279, 15.373], [3.715, 9.208, 7.707], [8.698, 0.529, 14.152], [8.532, 8.634, 10.638], [5.203, 6.975, 6.065], [7.088, 8.899, 17.789], [8.313, 3.641, 8.034], [8.459, 9.95, 12.899], [8.852, 3.493, 13.882], [0.012, 2.103, 8.059], [10.393, 6.986, 9.802], [4.516, 6.73, 7.505], [3.172, 1.799, 6.185], [5.078, 5.465, 5.44], [3.427, 1.845, 7.796], [7.069, 3.197, 10.868], [9.599, 3.693, 10.227], [3.462, 0.288, 5.629], [4.916, 3.97, 7.752], [4.016, 9.17, 12.183], [6.847, 0.341, 11.025], [9.313, 2.744, 8.927], [3.91, 5.411, 13.058], [0.502, 9.185, 8.367], [6.499, 1.186, 19.263], [5.583, 4.481, 22.681], [3.106, 2.725, 24.438], [5.915, 6.23, 24.492], [11.165, 2.723, 24.493], [3.106, 6.228, 24.439], [6.218, 8.018, 15.376], [10.848, 6.286, 19.044], [4.472, 9.727, 22.966], [8.355, 9.729, 24.437], [7.06, 7.976, 24.067], [1.809, 4.473, 24.068], [5.583, 0.978, 22.682], [3.055, 7.978, 22.48], [1.808, 7.974, 24.067], [1.448, 4.421, 18.677], [4.782, 9.872, 16.987], [1.811, 0.974, 24.068], [9.723, 9.726, 22.965], [9.633, 7.923, 19.009], [9.47, 4.656, 18.894], [10.835, 0.975, 22.68], [5.212, 2.782, 18.787], [8.305, 7.974, 22.48], [1.794, 7.963, 18.594], [3.106, 9.726, 24.438], [4.269, 9.788, 20.79], [8.357, 6.229, 24.44], [4.157, 4.545, 18.773], [3.235, 7.231, 15.828], [8.157, 4.662, 20.394], [2.236, 10.035, 16.29], [4.216, 2.75, 20.756], [2.932, 7.974, 20.386], [2.852, 4.477, 20.31], [4.472, 6.23, 22.966], [7.058, 0.976, 24.068], [5.914, 9.726, 24.492], [8.353, 2.726, 24.437], [5.436, 9.913, 19.059], [0.855, 1.065, 16.311], [11.166, 6.224, 24.49], [3.055, 4.477, 22.482], [4.388, 8.042, 18.854], [9.722, 2.724, 22.966], [9.722, 6.225, 22.965], [5.912, 2.73, 24.494], [9.468, 9.753, 20.88], [1.243, 1.025, 18.478], [6.86, 3.871, 19.11], [10.833, 4.472, 22.682], [1.734, 6.264, 20.518], [4.472, 2.729, 22.965], [8.305, 0.976, 22.481], [5.187, 2.462, 16.831], [7.057, 4.478, 24.069], [10.662, 2.766, 18.989], [8.303, 4.478, 22.482], [9.201, 2.676, 20.655], [3.055, 0.979, 22.481], [10.834, 7.976, 22.678], [8.275, 7.964, 20.413], [10.082, 9.211, 16.787], [4.217, 6.223, 20.852], [8.172, 0.772, 20.352], [9.195, 0.708, 18.671], [5.584, 7.978, 22.679], [11.165, 9.724, 24.492], [2.676, 0.955, 20.358], [7.075, 6.38, 20.068], [3.126, 8.553, 17.196], [6.968, 9.501, 20.36], [1.737, 9.703, 20.47], [2.338, 2.202, 15.872], [4.99, 6.504, 15.632], [5.342, 6.139, 19.16], [8.454, 10.211, 17.174], [3.737, 1.069, 16.706], [4.793, 5.163, 14.362], [8.084, 4.564, 16.98], [10.808, 6.464, 16.971], [9.527, 6.206, 20.888], [1.95, 8.259, 13.862], [1.602, 2.69, 20.514], [2.294, 0.13, 13.323], [0.637, 4.866, 12.16], [5.493, 2.841, 14.497], [4.86, 0.418, 14.065], [3.944, 0.974, 18.774], [10.289, 2.713, 16.985], [0.511, 0.578, 11.955], [10.409, 7.602, 14.634], [6.142, 6.333, 17.269], [10.745, 9.652, 19.065], [1.526, 4.531, 15.984], [5.872, 9.896, 15.341]]}, "run_times": ["melt and quench of 2 cells with the learned potential PET-MAD, 64 runs (168 atoms): 3,238 to 5,884 s each on 4 vCPUs (AMD EPYC, Intel Xeon).", "r²SCAN relaxation, 128 runs (168 atoms): 125 to 979 s each on 16 vCPUs (AMD EPYC, Intel Xeon).", "HSE06 single point, 4 runs (168 atoms): 448 to 914 s each on 16 vCPUs (AMD EPYC, Intel Xeon)."]}